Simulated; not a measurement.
{"title": "A matched pair for the selective deposition of Ru: Ru(PhEt)(Et-chd), with butanal as the inhibitor, on TiN(100) and on SiO₂", "precursor": "Ru(PhEt)(Et-chd) [(1-ethyl-1,4-cyclohexadiene)(ethylbenzene)ruthenium]", "inhibitor": "butanal", "co-reactant": "H₂ [hydrogen]", "series": ["Selective deposition: each precursor, after butanal, on two surfaces. The first is bare TiN(100), and the second is amorphous SiO₂ with 4.1 OH per nm²", "Selective deposition: Ru(PhEt)(Et-chd) [(1-ethyl-1,4-cyclohexadiene)(ethylbenzene)ruthenium], after each inhibitor, on two surfaces. The first is bare TiN(100), and the second is amorphous SiO₂ with 4.1 OH per nm²"], "method": "Plane-wave PAW DFT, on periodic slabs. Learned potentials quenched any glass and proposed the poses and paths, and r²SCAN+rVV10 refined the lowest, so it gives the structures, bond lengths and charges. The other functionals' energies are single points on those structures, with hybrids only where the slab has a gap. A lower pose or path may exist, and only a few sorts of first reaction were searched. On a layer those were up to three sorts at what is left of the surface, and one attack on the inhibitor.", "known_errors": "Such calculations failed our test of whether they predict a measured selectivity. A kinetic rule, which we fixed beforehand, turned their energies into a call of growth on one surface, on the other, or with no selectivity. It was right for 22 of 50 published cases (44%), where always saying “no selectivity” is right for 25. Of the 25 selective cases it got 6 and had 3 backwards, and it called 9 of the other 25 selective. Where all the functionals agreed it was right for 19 of 38. On 24 further cases it got 11, as does that same guess. This tests the slabs, the energies and that rule together, and says nothing of any one energy's accuracy. The simpler comparisons of rates that are given here weren't tested themselves, and neither they nor the methods' agreement should be read as a forecast of whether or where a film grows. Each surface is one small, ideal patch, which is taken to stay as it is. A rate is that of the most reactive site that was found, however scarce, so a face with few such sites can seem as reactive as one with many. Steps, grain boundaries, dirt, later reactions, the precursor's decomposition in the gas and the growth of nuclei are left out, so a ratio of first steps' rates isn't a film's selectivity. This method's transition states missed our check against measurements: r²SCAN+rVV10 put 18 of 19, mostly of small molecules on silicon and metals, lower against the gas than experiments do, and was off by 0.38 eV on average (76% of their mean size, or 3.7 decades in a rate at 250 °C), and rev-vdW-DF2 by 0.30 eV (59%). A second check judged r²SCAN+rVV10's mean errors by pass marks that we fixed beforehand. Its measurements are mostly of small molecules, and its desorptions mostly of weakly bound ones, near 200 K. The 55 free-energy barriers to desorption from metals were 22% off, mostly too high, which passes, but is no better than guessing one value for all (rev-vdW-DF2 was 30% off, mostly too low, and misses). Without Au and Ag r²SCAN+rVV10's error is 32%, which would miss. The 31 on bare oxides and graphite were 18% off, which passes (rev-vdW-DF2 was 29% off, and misses). The 20 prefactors of desorption were 1.5 decades off, mostly too high, which only just passes, but is no better than guessing one value for all. The 16 free-energy barriers to a first reaction on metals were 26% off, mostly too low, which misses (rev-vdW-DF2 was 26% off, mostly too low, and misses). The 14 free-energy barriers to a layer's decomposition on metals were 51% off, mostly too high, which misses, and is no better than guessing one value for all (rev-vdW-DF2 was 50% off, and misses). The worst was four times too high, in a perfect layer that left its fragments no free site, and 3 more layers gave no value. The 10 chances that a precursor reacts at a collision were 4.2 decades off, too high in 8, which misses, and is no better than guessing one value for all (rev-vdW-DF2 was 4.0 decades off, too high in 8, and misses). About half of those references are our estimates from the dose that saturates a face, whereas the calculation is for its best site. The 12 chances that H₂ or CH₄ reacts at a collision with a metal were 1.6 decades off, too high in 12, which passes (rev-vdW-DF2 was 1.0 decades off, too high in 10, and passes). The 43 full layers' densities were 27% off, which misses. On metals the outcome was right for 42 of 43 molecules that react on heating, and 18 of 27 that leave whole, which misses. Another 5 of its slowest cases hadn't ended. No rate was checked for a precursor of Mo, Ru or Hf, on a native oxide, or for any precursor on a layer. The SiO₂ slab isn't in its lowest form. The values here count from the slab as it was prepared, unless they say otherwise.", "definitions": "Energies are electronic ones, in eV, with no zero-point term. A binding energy, a top and a reaction energy count from the surface and the molecule apart, and are negative where they lie lower. A reaction's top is its highest saddle, or what stands in for one, and its products may lie higher still. Its barrier is that top above the whole molecule's bound state, as it's given. No barrier was searched between that state and the gas or a path's start, so the desorption barrier is taken as the binding's size. A reaction's values are those of the site where its path was followed, and its product may lie lower at another. A table of the fastest reaction's rates takes each method's own fastest at each temperature. But on a layer each reaction's way in from the gas was followed too, and gives the top where it's the harder step. A layer's loss counts from the intact layer, with any co-reactant apart. It's that of one of the better-held molecules, so a weaker one may go sooner, and the last ones later. A method that has no value for it is given r²SCAN+rVV10's in the fates. Those and the uptakes are a freshly dosed layer's, before any co-reactant. A star marks what is bound to the surface, and ·H a molecule or ligand that has taken up a hydrogen.", "rates": {"about": "Rates are by transition-state theory, from each named method's energies on r²SCAN+rVV10's structures, with a value for each temperature. The spread is the range of the methods' logarithms. rev-vdW-DF2 and optB88-vdW are close kin, so their agreement shows little. Gases are ideal, with their translation, rigid rotation, symmetry number and spin. Calculated vibrations are r²SCAN+rVV10's harmonic ones, of the whole molecule and of the surface's light atoms that it engages. A small imaginary one counts as real, and any under 50 cm⁻¹ is raised to that. Estimated vibrations come from a rule of ours, which turns a gas's rigid motions into soft vibrations and is fitted to calculated ones, so their prefactors are only typical ones. On 919 calculated states, most of them outside that fit, it misses the free energy's thermal part by 12% on average (about 13-fold in a rate at 280 °C), and by far more with bulky ligands, so it's shifted to match a like calculated state where there is one. For a bulky precursor that is bonded or reacting on an insulator's layer, that shift instead comes from fits of ours to how tightly its structure is held, made on about 4,000 calculated states. With each face left out in turn, they miss those states' thermal part by 5% on average (about threefold in a rate at 250 °C). They're less sure in the most crowded states, and at a top that is no saddle. On a conductor's layer the same fits are used, and are less sure, since they were made on insulators. They're corrected there by half of their mean miss on the clean face, for that precursor or else for others. Every site is taken to cover 0.2 nm², to match the calculated one, to ignore its neighbours and to trap each molecule that strikes it while it's empty. Desorption follows from that by detailed balance. “At once” marks a constant over kT/h, about 10¹³ s⁻¹, where this theory fails and no spread is given. A reaction's rate is how fast an unreacted site is converted for good, if that were its only reaction. A product can fall back until its by-product leaves, or until a further step uses it up, which is assumed to take a second. Only the time that a site spends unreacted is counted, so a rate can exceed that step's. A layer's group that leaves as a molecule counts as lost only once it's in the gas. An H atom that splits off an arriving molecule on a metal is assumed not to return. The rate includes the wait for a molecule, so it can't exceed the collisions, and methods that all reach that limit may still differ on the barrier. Tunnelling, other conformers and a weakly bound molecule's free gliding are left out, so the spread isn't the whole error. These are single steps on an ideal face, and not rates of growth.", "celsius": [150, 250, 350], "pressures_Pa": {"precursor": 10, "inhibitor": 100, "co-reactant": 100}}, "surfaces": {"TiN(100)": {"is": "bare TiN(100)", "work_function_eV": {"r²SCAN+rVV10": 2.79}}, "SiO₂": {"is": "amorphous SiO₂ with 4.1 OH per nm²", "note": "This is one patch of 1.5 nm² of one glass, whose sites differ from each other and from other patches'. It has strained small rings, and hollows about 5 Å deep.", "its_form_here": "These are the values of another form of the surface, 0.02 eV below the prepared one in r²SCAN+rVV10, to which it relaxed once a molecule was taken off.", "slab's_band_edges_from_the_vacuum_eV": {"r²SCAN+rVV10": {"highest_filled": -7.92, "lowest_empty": -1.73}, "HSE06-D3(BJ)": {"highest_filled": -8.86, "lowest_empty": -1.54}}}}, "precursor_on_the_clean_surfaces": {"TiN(100)": {"cell": "1.16 nm², 104 atoms before the gas, 3×3 k-points and 510 eV", "doubts": ["Some of these results are doubtful; see the notes after them."], "whole_molecule": {"shortest_distances_Å": {"its H to the face's Ti": 2.38}, "its_most_stretched_bond": "Ru–C, by 4%", "bader_charge_of_the_bound_molecule_e": -0.11, "binding_energy_eV": {"r²SCAN+rVV10": -1.24, "rev-vdW-DF2": -1.01, "optB88-vdW": -1.31, "spread": "0.30 eV (24%)"}, "vibrations": "calculated", "desorption": {"log10_prefactor_per_second_at_250_C": 18.2, "log10_rate_constant_per_second": {"r²SCAN+rVV10": [4.2, 6.9, 8.7], "rev-vdW-DF2": [7.0, 9.2, 10.6], "optB88-vdW": [3.4, 6.2, 8.1], "spread": [3.6, 3.0, 2.5]}}}, "fastest_reaction_by_r²SCAN+rVV10_at_250_C": {"equation": "Ru(PhEt)(Et-chd) → Ru(PhEt)* + Et-chd*", "doubts": ["Some of these results are doubtful; see the notes after them."], "sort": "scission of its Ru–Et-chd bond", "lengths_at_its_top_Å": {"Ru–C, parting": 2.12}, "bader_charge_of_the_gas's_atoms_at_its_end_e": -0.46, "reaction_energy_eV": {"r²SCAN+rVV10": -2.43, "rev-vdW-DF2": -2.07, "optB88-vdW": -2.49, "spread": "0.42 eV (17%)"}, "vibrations": "calculated", "log10_prefactor_per_second_at_250_C": 13.0, "notes_on_the_results": {"doubts": ["Another proposed path, which might be lower, came to nothing in DFT.", "Its saddle is very loose, or another motion's.", "On its path the molecule comes near its periodic image, so the values include that contact.", "Its reaction energy is that of a lower form of the product, to which no way was calculated."]}}, "other_reactions": [{"equation": "Ru(PhEt)(Et-chd) → Ru(Et-chd)* + PhEt*", "notes_on_the_results": {"doubts": ["No path was found."]}}], "notes_on_the_results": {"doubts": ["The bound molecule comes within 2.4 Å of its periodic image, so its energy includes that contact.", "The lowest pose, at -1.90 eV in r²SCAN+rVV10, has one of the molecule's own bonds open. It isn't taken as the bound molecule, as a reaction's path opens such a bond on its way. That can be easy, and a molecule that settles in that pose is held more firmly, and may face higher barriers, than is given.", "No result was reached for scission of its Ru–PhEt bond, which might be fast."]}}}, "inhibitor_on_the_clean_surfaces": {"TiN(100)": {"cell": "1.16 nm², 104 atoms before the gas, 3×3 k-points and 540 eV", "whole_molecule": {"shortest_distances_Å": {"its O to the face's Ti": 1.83, "its C to the face's Ti": 2.26}, "its_most_stretched_bond": "C–O, by 19%", "bader_charge_of_the_bound_molecule_e": -1.01, "binding_energy_eV": {"r²SCAN+rVV10": -1.59, "rev-vdW-DF2": -1.19, "optB88-vdW": -1.39, "spread": "0.40 eV (25%)"}, "vibrations": "calculated", "desorption": {"log10_prefactor_per_second_at_250_C": 18.6, "log10_rate_constant_per_second": {"r²SCAN+rVV10": [0.4, 3.9, 6.2], "rev-vdW-DF2": [5.1, 7.7, 9.4], "optB88-vdW": [2.8, 5.8, 7.9], "spread": [4.7, 3.8, 3.2]}}}, "fastest_reaction_by_r²SCAN+rVV10_at_250_C": {"equation": "butanal → C₄H₇O* + H*, by C–H scission, on the face's metal atoms", "doubts": ["Some of these results are doubtful; see the notes after them."], "sort": "scission of one of its C–H bonds on the face's metal atoms", "lengths_at_its_top_Å": {"C–H, parting": 1.64}, "bader_charge_of_the_gas's_atoms_at_its_end_e": -1.18, "vibrations": "calculated", "log10_prefactor_per_second_at_250_C": 13.5, "notes_on_the_results": {"doubts": ["By r²SCAN+rVV10 at 250 °C its H could return within a second, so its rate holds only if that H is carried off."]}}, "other_reactions": [{"equation": "butanal → C₄H₈O*, with new covalent bonds", "notes_on_the_results": {"doubts": ["At 250 °C its product mostly falls back."]}}, {"equation": "butanal → C₄H₇O* + H*, by C–H scission, with the H going to the face's N", "notes_on_the_results": {"doubts": ["At 250 °C its product mostly falls back."]}}]}, "SiO₂": {"cell": "1.45 nm², 101 atoms before the gas, 1×1 k-points and 540 eV", "whole_molecule": {"shortest_distances_Å": {"its O to the face's H": 1.8}, "bader_charge_of_the_bound_molecule_e": 0.05, "binding_energy_eV": {"r²SCAN+rVV10": -1.19, "rev-vdW-DF2": -1.14, "optB88-vdW": -1.36, "HSE06-D3(BJ)": -1.23, "ωB97M-V": -1.19, "spread": "0.22 eV (18%)"}, "vibrations": "calculated", "desorption": {"log10_prefactor_per_second_at_250_C": 18.0, "log10_rate_constant_per_second": {"r²SCAN+rVV10": [5.1, 7.6, 9.2], "rev-vdW-DF2": [5.7, 8.1, 9.6], "optB88-vdW": [3.0, 5.9, 7.8], "HSE06-D3(BJ)": [4.6, 7.2, 8.9], "ωB97M-V": [5.1, 7.6, 9.2], "spread": [2.7, 2.2, 1.8]}}}, "fastest_reaction_by_r²SCAN+rVV10_at_250_C": {"equation": "O–H* + butanal → O–(butanal·H)*", "doubts": ["Some of these results are doubtful; see the notes after them."], "sort": "addition of the face's O–H across its C=O bond", "lengths_at_its_top_Å": {"O–H, parting": 1.63, "H–O, forming": 1.02, "C–O, forming": 2.07}, "bader_charge_of_the_gas's_atoms_at_its_end_e": -0.03, "vibrations": "calculated", "log10_prefactor_per_second_at_250_C": 12.4, "notes_on_the_results": {"doubts": ["By r²SCAN+rVV10 at 250 °C its product mostly falls back, so its rate rests on the assumed further step, and would be higher if that is quicker."]}}, "other_reactions": [{"equation": "butanal → C₄H₈O*, with new covalent bonds"}]}}, "inhibitor_layers": {"TiN(100)": {"form": "a layer of C₄H₇O from butanal, held by O–Ti bonds (butanal → C₄H₇O* + ½ H₂)", "molecules_in_the_cell": 10, "molecules_per_nm2": 5.6, "height_Å": 6.5, "bonds_to_the_face": {"O–Ti": {"for_each_molecule": 1.0, "mean_Å": 1.87}, "C–Ti": {"for_each_molecule": 0.2, "mean_Å": 2.59}}, "share_of_the_face_hidden_from_above": 0.99, "widest_opening_from_above_Å": 0.6, "widest_opening_with_one_missing_Å": 0.5, "energy_of_adding_the_first_eV": {"r²SCAN+rVV10": -1.5, "rev-vdW-DF2": -1.24, "optB88-vdW": -1.39, "spread": "0.26 eV (17%)"}, "loss_by_H₂": {"equation": "C₄H₇O* + H₂ → butanal + H*", "doubts": ["Some of these results are doubtful; see the notes after them."], "note": "In r²SCAN+rVV10 its top is crossed far faster than this, and the rate is set by the escape of what leaves.", "reaction_energy_with_the_by_product_adsorbed_eV": {"r²SCAN+rVV10": 0.52, "rev-vdW-DF2": 0.58, "optB88-vdW": 0.53, "spread": "0.06 eV (12%)"}, "reaction_energy_with_the_by_product_in_the_gas_eV": {"r²SCAN+rVV10": 1.76, "rev-vdW-DF2": 1.54, "optB88-vdW": 1.75, "spread": "0.22 eV (12%)"}, "vibrations": "calculated", "log10_rate_per_molecule_per_second": {"r²SCAN+rVV10": [-11.5, -7.4, -4.7], "rev-vdW-DF2": [-8.9, -5.3, -3.1], "optB88-vdW": [-11.4, -7.3, -4.7], "spread": [2.6, 2.1, 1.6]}, "notes_on_the_results": {"doubts": ["The layer is crowded, in that its weakest molecule gains 0.4 eV less than a lone one in r²SCAN+rVV10. Any one molecule's loss can relieve that, so a fast loss may only thin the layer."]}}}, "SiO₂": {"no_layer": "No layer was built, since by r²SCAN+rVV10 the whole molecule leaves within a second even at 100 °C, and no reaction that was found would leave a lasting product within an hour at 1 kPa and up to 400 °C."}}, "precursor_on_a_full_layer": {"TiN(100)": {"cell": "1.78 nm², with 280 atoms in the slab and its layer, 2×2 k-points and a cutoff of 540 eV", "not_searched": ["The clean face's reaction Ru(PhEt)(Et-chd) → Ru(Et-chd)* + PhEt* wasn't searched here."], "whole_molecule": {"shortest_distances_Å": {"its H to an inhibitor's H": 2.24}, "height_of_its_Ru_above_the_undisturbed_layer's_highest_heavy_atom_Å": 2.5, "bader_charge_of_the_bound_molecule_e": 0.0, "binding_energy_eV": {"r²SCAN+rVV10": -0.6, "rev-vdW-DF2": -0.55, "optB88-vdW": -0.86, "spread": "0.31 eV (52%)"}, "vibrations": "estimated", "desorption": {"log10_rate_constant_per_second": {"r²SCAN+rVV10": ["at once", "at once", "at once"], "rev-vdW-DF2": ["at once", "at once", "at once"], "optB88-vdW": [10.2, 11.9, 13.1]}}}}}, "precursor_on_a_layer_with_one_molecule_missing": {"TiN(100)": {"cell": "1.78 nm², with 268 atoms in the slab and its layer, 2×2 k-points and a cutoff of 540 eV", "not_searched": ["The clean face's reaction Ru(PhEt)(Et-chd) → Ru(Et-chd)* + PhEt* wasn't searched here."], "whole_molecule": {"shortest_distances_Å": {"its C to an inhibitor's H": 2.63}, "height_of_its_Ru_above_the_undisturbed_layer's_highest_heavy_atom_Å": 1.5, "bader_charge_of_the_bound_molecule_e": 0.01, "binding_energy_eV": {"r²SCAN+rVV10": -0.76, "rev-vdW-DF2": -0.58, "optB88-vdW": -0.92, "spread": "0.34 eV (45%)"}, "vibrations": "estimated", "desorption": {"log10_prefactor_per_second_at_250_C": 19.1, "log10_rate_constant_per_second": {"r²SCAN+rVV10": [11.4, 12.9, "at once"], "rev-vdW-DF2": ["at once", "at once", "at once"], "optB88-vdW": [9.4, 11.3, 12.5]}}}}}, "comparison": {"about": "These are calculated steps on ideal slabs, and no forecast of whether or where a film grows, even where the methods agree. A rule that we built on such steps called 22 of 50 published cases of selective deposition rightly (44%), where always saying “no selectivity” gets 25. What follows comes from the same states as the rates above. The precursor's uptake is how often an empty site gains it for at least a second. Where the bound molecule stays that long, every collision is assumed to count, less any that a calculated saddle before that state turns back. Otherwise it's the collisions times the chance of its likeliest reaction that leaves its central atom there. It has a range where a product can fall back or carry that atom off, or where the whole molecule, if it ignored its neighbours, would fill most sites but leaves within a second, as the further step that uses that state up takes a second or no time. Where r²SCAN+rVV10 has a by-product leave within that second, its calculated exit is the further step, and gives no range. By our own criterion the inhibitor stays where a lone molecule takes the layer's form within 100 s at 100 Pa, and then can't return to the gas within a second. A form that loses an H to a metal, or an acidic one to a bare metallic nitride's N or a metal's adsorbed O (whose hop to the metal is assumed), stays instead unless it's over 0.2 eV uphill in free energy, with that H adsorbed or gone as H₂ at 0.1 Pa, and always where we lack the H's energy. The layer is then taken to be complete, unless heat removes one of its molecules, or takes one over the top of a scission on a metal (other than a β hydrogen's), within a second, which may only thin it, and the precursor then has no rate. Nor has it where a form that wouldn't last crosses such a top, or loses one of two fragments other than H, sooner than it returns to the gas. Otherwise, where no form stays the surface is taken to be clean, though a few molecules may still break there, and where only another form does, whose layer wasn't calculated, the precursor has no rate. A layer is full by our own cut-off on what a further molecule gains, and a missing molecule's site is as it was before the inhibitor came. Further bonds, cross-links and reactions of a molecule's leftover ligands are left out, and only a few sorts of loss were searched. A form that has given off a by-product is assumed not to return, though on a hydroxylated oxide it might, by taking a neighbouring OH's proton.", "the_inhibitor's_fate": {"TiN(100)": {"note": "These leave out its decomposition, which has no calculated rate.", "r²SCAN+rVV10": ["stays unless it decomposes", "stays unless it decomposes", "stays unless it decomposes"], "rev-vdW-DF2": ["stays unless it decomposes", "stays unless it decomposes", "stays unless it decomposes"], "optB88-vdW": ["stays unless it decomposes", "stays unless it decomposes", "stays unless it decomposes"]}, "SiO₂": {"r²SCAN+rVV10": ["reacts too slowly to stay", "reacts too slowly to stay", "reacts too slowly to stay"], "rev-vdW-DF2": ["reacts too slowly to stay", "reacts too slowly to stay", "reacts too slowly to stay"], "optB88-vdW": ["reacts too slowly to stay", "reacts too slowly to stay", "reacts too slowly to stay"], "HSE06-D3(BJ)": ["reacts too slowly to stay", "reacts too slowly to stay", "reacts too slowly to stay"], "ωB97M-V": ["reacts too slowly to stay", "reacts too slowly to stay", "reacts too slowly to stay"]}}, "log10_of_the_precursor's_uptake_on_TiN(100)_over_that_on_SiO₂": {"without the inhibitor": {"r²SCAN+rVV10": ["-7.2 to -2.9", "-6.6 to 0.6", "-5.7 to 1.9"], "rev-vdW-DF2": ["-10.2 to -4.1", "-8.2 to -0.4", "-6.7 to 0.4"], "optB88-vdW": ["-4.9 to 0.9", "-5.7 to -1.1", "-5.6 to 0.3"], "spread": [5.3, 2.5, 1.6]}}, "at_250_C": {"the inhibitor": "By r²SCAN+rVV10, on TiN(100) the inhibitor stays unless it decomposes, and on SiO₂ it reacts too slowly to stay. On TiN(100) the layer's form lasts only if the H that it loses is carried off. On TiN(100) no rate is given for the layer's loss by heat.", "without the inhibitor": "By r²SCAN+rVV10, on TiN(100) the precursor is taken up by reacting (Ru(PhEt)(Et-chd) → Ru(PhEt)* + Et-chd*), at about 10^-3 s⁻¹. On TiN(100) that reaction may have an easier way than the one that is given, so the rate may be too low. On TiN(100) a reaction whose path wasn't found could be faster. On SiO₂ the precursor is taken up by reacting (O–H* + Ru(PhEt)(Et-chd) → O–Ru(PhEt)(Et-chd·H)*), at very roughly 10^-3 s⁻¹, or at very roughly 10^4 s⁻¹ if that product, which can fall back, is used up at once. On SiO₂ the top is approximate, so the rate is rough. On SiO₂ part of that reaction's way has no calculated top, so the rate may be too high. On SiO₂ that reaction may have an easier way than the one that is given, so the rate may be too low. Its calculated uptake is left undecided between the two by r²SCAN+rVV10 and rev-vdW-DF2, but at least tenfold faster on SiO₂ by optB88-vdW."}}}